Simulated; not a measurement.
{"formula": "SrZnGe", "space_group": "P6_3/mmc", "property": "optical response and colour of a metal", "method": {"name": "r²SCAN", "program": "dft", "known_error": "In our tests on 21 metals, its reflectance near 633 nm missed the measured one by 4 percentage points in the median, but by 19 to 28 in copper, TiN and AuAl₂, and in an earlier test by 38 in VN."}, "notes": ["The spectrum is that of independent particles, without local fields or spin–orbit coupling. The free electrons' damping isn't calculated, but taken as 0.1 eV. The transitions between bands are smeared by 0.1 eV, and their lifetimes, which would smooth peaks and dips, are left out.", "A reflectance is a flat surface's at normal incidence, and the colour is that of its mirror reflection in daylight. They and ε are means over polarisations. The film is free-standing and has that mean ε, and the sunlight is AM1.5G. The sphere is far smaller than the wavelength, and a value for a range is a mean over photon energy. The dip is the lowest clear local minimum from 390 to 750 nm, and its place is only rough.", "The lowest plasmon is taken as the first energy at which ε₁ rises through zero with an ε₂ under 2, or under 5 if that zero is sharp. The strongest peak of energy loss can lie far higher. Over 8 eV ε₁ often grazes zero, so the plasmon can be many eV wide, and another zero could have counted. Its energy hasn't been tested against measurement."], "caution": "The crystal's structure or ground state is in some doubt; see the notes after the results.", "structure": {"cell": {"a": 4.309, "c": 18.337}, "sites": [["Sr", "2a", 0, 0, 0], ["Sr", "2b", 0, 0, 0.25], ["Zn", "4f", "1/3", "2/3", 0.1252], ["Ge", "4f", "1/3", "2/3", 0.6235]], "relaxed_in": "r²SCAN", "starting_structure": "a calculated one from the Alexandria database"}, "values": {"unscreened_plasma_energy_of_free_electrons_eV": 2.21, "least_unscreened_plasma_energy_over_polarisations_eV": 1.47, "polarisation_of_plasmon_and_onset": "across c", "lowest_plasmon_eV": 11.97, "interband_onset_eV": null, "reflectance_percent": {"450 nm": 34, "550 nm": 51, "633 nm": 50, "650 nm": 50}, "permittivity_at_633_nm": {"ε1": 10, "ε2": 23}, "dip_in_reflectance": {"wavelength_nm": 440, "reflectance_percent": 32}, "interband_ε2": {"0.5 eV": 11, "0.75 eV": 7.1, "1 eV": 7.9, "1.25 eV": 8.2, "1.5 eV": 13, "2 eV": 23, "3 eV": 9.0, "5 eV": 6.6}, "colour_CIELAB": {"L*": 76, "a*": -5, "b*": 16, "C*": 17}, "sunlight_absorbed_by_an_opaque_piece_percent": 57, "daylight_through_a_10_nm_film_percent": 24, "width_of_hyperbolic_range_eV": 0.0, "absorption_of_a_small_sphere_in_water_um2_per_um3": {"400 to 700 nm": 15, "700 to 1350 nm": 3.3}, "mean_interband_ε2_from_800_to_2500_nm": 8.8}, "ground_state": {"method": "r²SCAN", "program": "dft", "energy_above_hull_meV_per_atom": 15, "magnetic_order": "none"}, "notes_on_the_results": {"notes": ["The free electrons' plasma energy is 2.21 eV (2.5 across c and 1.5 along c). The plasmon is given for light polarised across c, where the crystal conducts best. That polarisation's ε₁ first rises through zero at 0.61 eV, but with an ε₂ of 15 that is too damped to count as a plasmon. The lowest zero that is sharp, or has little loss, is the plasmon at 11.97 eV.", "Up to 8 eV, the mean ε₂ of the transitions between bands has local peaks of 23 at 2.0 eV and 14 at 3.4 eV. For light polarised across c, the ε₂ of the transitions between bands is already over 1 at 0.3 eV, the lowest energy that is looked at, so no onset is given. A clear window, in which it stays under 1 just above the plasmon, is looked for only where the plasmon lies under 5 eV.", "At 633 nm, by axis, ε is 10 + 29i across c and 10 + 12i along c. Depending on the polarisation, it reflects 56% across c and 40% along c, a contrast of 16 points.", "Between 0.5 and 5 eV, a small sphere of it in water absorbs with its most prominent peak at 2.68 eV, where its cross-section for each volume is 24 μm² per μm³ and ε is −0.32 + 9.5i for the polarisation that absorbs most. By 5 eV that cross-section has risen further, to 87. The sphere's plasmon needs ε₁ near −3.5 and a small ε₂.", "From 3.46 eV to 5.22 eV, ε₁ is negative for one polarisation and positive for another, and that is the widest of several such stretches. But to count as hyperbolic it has to be larger in size than ε₂ in both, and no such range is 0.05 eV wide. Within that stretch it comes nearest at 4.29 eV, where ε is −5.7 + 8.3i across c and 5.8 + 8.4i along c.", "The remaining notes are on the crystal's structure and ground state.", "The crystal lies 15 meV per atom above another structure of this formula, one built by analogy with a form of SrZnSi, in space group P6_3/mmc too but with its atoms arranged differently."]}, "run_times": {"this_property": ["r²SCAN single point with independent-particle optics (12 atoms, 300 k-points, 175 bands, k·p interpolation between the k-points): 2.6 min on 4 vCPUs (AMD EPYC)."]}}